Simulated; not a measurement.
{"formula": "Fe2TeSe3", "space_group": "Pm", "property": "magnetic moments under pressure", "method": {"name": "r²SCAN, from cells of slightly less and more volume with the shape and atoms relaxed, at 0 K", "program": "our DFT code", "known_error": "In our tests of r²SCAN on three strongly magnetic metals, the net moment's fall with pressure was within 12% of the measured one in two of them, but three times too small in YFe₂, and in 29 crystals whose d ln m/d ln V was 1 or more, another meta-GGA found no magnetic order in half, and typically differed by a factor of two in the rest."}, "notes": ["The values leave out spin–orbit coupling.", "The remaining notes are on the crystal's structure and ground state.", "Without a U, r²SCAN can turn an insulating sulfide or selenide with moments into a metal, as r²SCAN did GaV₄S₈ in our tests, though most such metals had no gap in HSE06 either.", "r²SCAN can give a metal moments that are too large, or that the real one lacks, and can choose the wrong order."], "caution": "The crystal's structure or ground state is in some doubt; see the notes after the results.", "structure": {"cell": {"a": 5.263, "b": 3.811, "c": 6.289, "beta": 91.17}, "sites": [["Fe", "1a", 0, 0, 0], ["Fe", "1b", 0.4815, 0.5, 0.5197], ["Te", "1a", 0.8003, 0, 0.3798], ["Se", "1a", 0.1912, 0, 0.639], ["Se", "1b", 0.3043, 0.5, 0.1281], ["Se", "1b", 0.6822, 0.5, 0.8848]], "relaxed_in": "r²SCAN", "starting_structure": "a calculated one from the Open Quantum Materials Database"}, "values": {"log_moment_slope_with_log_volume": 0.52, "hydrostatic_bulk_modulus_GPa": 54.9}, "ground_state": {"method": "r²SCAN", "program": "our DFT code", "energy_above_hull_meV_per_atom": 115, "magnetic_order": "ferrimagnetic", "kind_of_order_is_decided_in_this_method": false}, "repeats": [{"of": "a calculation under pressure", "report": ["This is VASP's calculation of the response to pressure, in r²SCAN, after the crystal was relaxed again.", "Under pressure: with 2% less and more volume (steps of 0.02 in ln V), and the shape and atoms relaxed, in the same magnetic order, the pressure changes by +1.12 and −1.05 GPa, which is a bulk modulus of 54.3 GPa.", "The integral of the spin density's size, which is 1.18 μB per atom, changes by −1.11% when squeezed and by +0.98% when stretched, so d ln m/d ln V is 0.52.", "To allow for noise, this repeat takes a kink 1.5 times as large as a first run would. It may leave a strained cell's shape less fully relaxed."], "run_times": {"this_calculation": ["The learned potential PET-OMat, finite-difference Hessian to precondition DFT's relaxation, 4 runs (6 atoms): 9 to 11 s each on 4 vCPUs (AMD EPYC), summing to 39 s."]}}], "notes_on_the_results": {"notes": ["With 2% less and more volume (steps of 0.02 in ln V), and the shape and atoms relaxed, in the same magnetic order, the pressure changes by +1.13 and −1.06 GPa, which is a bulk modulus of 54.9 GPa. Each 1% of volume changes a by 0.18%, b by 0.53% and c by 0.29%, and the angles too.", "The integral of the spin density's size, which is 1.18 μB per atom, changes by −1.11% when squeezed and by +0.97% when stretched, so d ln m/d ln V is 0.52.", "The remaining notes are on the crystal's structure and ground state.", "The magnetic order is undecided, since the lowest states are too close to rank with confidence. Its opposed Fe moments are equal, as in an antiferromagnet, and it counts as ferrimagnetic only because no symmetry relates their sites."]}, "run_times": {"this_property": ["Our DFT code, r²SCAN relaxation in a fixed cell, 7 runs (6 atoms, 672 k-points, spin-polarised): from 38 s (3 steps) to 72 s (5 steps) on 16 vCPUs (AMD EPYC), summing to 6.0 min."]}}